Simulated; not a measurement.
{"formula": "Y6CoSe5", "space_group": "C2/m", "property": "plasma frequency and Fermi velocity", "method": {"name": "r²SCAN", "program": "The DFT code and BoltzTraP2 26.3.1", "known_error": "In our tests on 28 metals, its plasma frequencies missed the measured ones by 13% in the median and were mostly too high, most of all in the magnets Fe and FeSn, at 1.7 and 2.6 times the measured."}, "notes": ["BoltzTraP2 interpolated the bands from 4746 irreducible k-points. The sums over the Fermi surface are at 300 K, without spin–orbit coupling. The plasma frequency is Drude's, unscreened. All electrons are taken to have one mean free path λ, which isn't calculated. Correlations that make electrons heavier are left out.", "These are the figures of the magnetic order that is given, and can change much with that order.", "The remaining notes are on the crystal's structure and ground state.", "r²SCAN can give a metal moments that are too large, or that the real one lacks, and can choose the wrong order."], "values": {"plasma_frequency_eV": 1.34, "rms_fermi_velocity_1e5_m_per_s": 2.1, "resistivity_times_mean_free_path_1e-16_ohm_m2": 60.8, "lowest_plasma_frequency_eV": 1.22, "highest_plasma_frequency_eV": 1.44, "resistivity_times_mean_free_path_along_best_axis_1e-16_ohm_m2": 53.5, "resistivity_times_mean_free_path_along_worst_axis_1e-16_ohm_m2": 74.3, "spin_polarisation_of_current_percent": -100}, "structure": {"cell": {"a": 7.102, "b": 12.297, "c": 7.065, "beta": 109.34}, "sites": [["Y", "4i", 0.2243, 0, 0.7694], ["Y", "8j", 0.2293, 0.1527, 0.2311], ["Co", "2a", 0, 0, 0], ["Se", "2d", 0, 0.5, 0.5], ["Se", "4g", 0, 0.3347, 0], ["Se", "4h", 0, 0.1758, 0.5]], "relaxed_in": "r²SCAN", "starting_structure": "a calculated one from the Alexandria database"}, "ground_state": {"method": "r²SCAN", "program": "dft", "energy_above_hull_meV_per_atom": 0, "magnetic_order": "ferrimagnetic"}, "notes_on_the_results": {"notes": ["The plasma frequency is 1.44 eV at 7° from the normal to the bc plane, 1.36 at 7° from c and 1.22 along b, with a root mean square of 1.34.", "The resistivity times λ is 53.5 × 10⁻¹⁶ Ω m² at 12° from the normal to the bc plane, 58.0 at 12° from c and 74.3 along b, with a harmonic mean of 60.8.", "The mean plasma frequency is 0.01 eV for the majority spin and 1.34 eV for the minority spin, which add in squares. In these sums the two spins have 0.00 and 0.38 states per eV and atom. With one relaxation time, the current's spin polarisation is 100%, in favour of the minority spin."]}, "run_times": {"this_property": ["r²SCAN single point with band energies, 15 runs (12 atoms, 384 k-points, spin-polarised): from 58 s (bands at 88 k-points) to 1.9 min (bands at 791 k-points) on 16 vCPUs (AMD EPYC), summing to 24 min.", "BoltzTraP2, band interpolation and Boltzmann transport, 4 runs (12 atoms): from 2 s (9 bands, 88 irreducible k-points) to 11 s (10 bands, 1,568 irreducible k-points) on 4 vCPUs (Intel Xeon), summing to 19 s.", "BoltzTraP2, band interpolation and Boltzmann transport (12 atoms, 10 bands, 4,746 irreducible k-points): 2.8 min on 32 vCPUs (AMD EPYC).", "Together these used 7.9 vCPU-hours."]}}